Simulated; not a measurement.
{"formula": "BaCu2SiSeS3", "space_group": "P1", "property": "piezoelectric response", "method": {"name": "r²SCAN, from the Berry phases and stresses of strained cells, the Born charges and the vibrations at Γ, at 0 K", "program": "dft", "known_error": "In our tests of r²SCAN on three crystals like wurtzite, d₃₃ was 2 to 20% from the measured one, and a soft crystal's coefficients, or those whose electrons' and atoms' parts largely cancel, can be much further off."}, "notes": ["The coefficients are the independent ones of one domain, in Voigt's notation, with x along a and y in the plane of a and b. e is for a held strain, and d for a free crystal. Both change sign in the inverted crystal.", "The remaining notes are on the crystal's structure and ground state.", "r²SCAN puts Cu's and Ag's filled d levels too high, so such a compound's gap is typically 0.6 to 1.1 eV too narrow, and can close."], "caution": "The crystal's structure or ground state is in some doubt; see the notes after the results.", "values": {"largest_longitudinal_e_C_per_m2": 0.53, "largest_longitudinal_d_pC_per_N": 15.6, "largest_shear_d_pC_per_N": 38.7, "size_of_hydrostatic_d_pC_per_N": 4.1, "largest_longitudinal_g_mV_m_per_N": 164, "largest_thickness_coupling_k2_percent": 4.2, "largest_shear_thickness_coupling_k2_percent": 12.3, "largest_clamped_film_e31f_C_per_m2": 0.64, "largest_harvesting_figure_GPa": 4.4, "e_C_per_m2": {"e11": 0.18, "e12": 0.07, "e13": 0.04, "e14": 0.09, "e15": 0.22, "e16": -0.02, "e21": 0.22, "e22": 0.15, "e23": 0.09, "e24": -0.26, "e25": 0.22, "e26": 0.03, "e31": 0.36, "e32": -0.37, "e33": 0.02, "e34": -0.03, "e35": 0.05, "e36": 0.21}, "d_pC_per_N": {"d11": 3.4, "d12": -0.5, "d13": -0.6, "d14": 1.5, "d15": 22.1, "d16": -6.3, "d21": 4.9, "d22": -1.8, "d23": 0.3, "d24": -20.5, "d25": 26.6, "d26": -2.5, "d31": 8.3, "d32": -7.5, "d33": 0.1, "d34": -7.7, "d35": 3.9, "d36": 7.7}}, "structure": {"cell": {"a": 6.054, "b": 6.127, "c": 6.465, "alpha": 62.36, "beta": 80.13, "gamma": 60.09}, "sites": [["Ba", "1a", 0, 0, 0], ["Cu", "1a", 0.2113, 0.6539, 0.5994], ["Cu", "1a", 0.763, 0.4903, 0.3891], ["Si", "1a", 0.4966, 0.017, 0.4874], ["Se", "1a", 0.5123, 0.6314, 0.8092], ["S", "1a", 0.1663, 0.3917, 0.4798], ["S", "1a", 0.4911, 0.9528, 0.1918], ["S", "1a", 0.8251, 0.0584, 0.5011]], "relaxed_in": "r²SCAN", "starting_structure": "a calculated one from the Open Quantum Materials Database"}, "ground_state": {"method": "r²SCAN", "program": "dft", "energy_above_hull_meV_per_atom": 36, "magnetic_order": "none"}, "notes_on_the_results": {"notes": ["Elastic constants, with the atoms free and no field: C₁₁ = 76.2, C₁₂ = 43.6, C₁₃ = 22.5, C₂₂ = 106, C₂₃ = 22.0, C₃₃ = 46.9, C₄₄ = 17.4, C₅₅ = 10.6 and C₆₆ = 19.7 GPa, among others.", "The longitudinal e is largest in size along (x, y, z) = (0.81, 0.26, 0.52), at +0.53 C/m². Of that, −0.17 comes from the electrons with the atoms held, and +0.70 from the atoms' shifts.", "A plate's most nearly longitudinal thickness vibration has a coupling k² of up to 4.2%, with the plate's normal along (x, y, z) = (0.75, 0.11, 0.66). Along it, the static permittivity with the cell held is 9.7, and the stiffness against stretching is 60 GPa. A shear thickness vibration's k² is up to 12.3%, with the normal along (x, y, z) = (0.34, 0.50, 0.80). Its motion is along (x, y, z) = (0.80, −0.61, −0.01), with an e of 0.42 C/m² in size and a stiffness at zero field of 14.1 GPa. The static permittivity along that normal is 10.0.", "In a film that its substrate holds in the plane, the transverse coefficient e₃₁,f, which is the charge on its faces for a stretch in the plane, is up to 0.64 C/m² in size, with the film's normal along (x, y, z) = (−0.21, 0.50, 0.84). With that normal, e₃₁,f is +0.64 C/m² for a stretch along (x, y, z) = (0.95, 0.29, 0.07), against +0.25 for one across that. Of the +0.64, −0.06 comes from the electrons with the atoms held, and +0.70 from the atoms' shifts, to which the vibration at 47 cm⁻¹ (42% Cu, 23% Ba, 23% Se and 10% S, by kinetic energy) gives +0.40. The harvesting figure e₃₁,f²/ε is up to 4.4 GPa, with the normal along (x, y, z) = (−0.22, 0.52, 0.83), where the film's relative permittivity is 10.4.", "In size, the largest longitudinal d is 15.6 pC/N, along (x, y, z) = (0.82, 0.16, 0.56). The largest voltage coefficient g of a plate with electrodes on its faces, which is d over the free crystal's permittivity, both along its normal, is 164 mV m/N, along (x, y, z) = (0.83, 0.12, 0.55). The largest shear coefficient of any cut is 38.7 pC/N in size, with the field along (x, y, z) = (0.47, 0.88, 0.00), and the shear in the plane normal to the field. The hydrostatic coefficient, which is the polarisation that an equal pressure on all sides gives, is 4.1 pC/N in size.", "The remaining notes are on the crystal's structure and ground state.", "The crystal's relaxation moved far from the starting structure."]}, "run_times": {"this_property": ["r²SCAN DFPT Γ-point phonons, permittivity and Born charges with their ground state (8 atoms, 100 k-points, further k-points of its own for the field's response): 78 s on 16 vCPUs (Intel Xeon).", "r²SCAN single point with Berry-phase polarisation, 13 runs (8 atoms, 180 k-points): 35 to 39 s each on 4 vCPUs (Intel Xeon), summing to 8.2 min.", "Together these used 53 vCPU-minutes."]}}